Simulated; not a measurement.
{"formula": "BaMgBiF", "space_group": "P4/nmm", "property": "surface energy and band edges", "of": {"face": "(1 0 0)", "termination": "BaMgBiF, with BaMgBiF at 2.33 Å beneath it as cut"}, "method": {"name": "r²SCAN+rVV10 on a slab, with HSE06 for the band edges that are marked so", "program": "dft", "known_error": "In our tests on ten faces, ionisation energies were on average 0.4 eV off in HSE06 and 0.8 in r²SCAN, and up to 1.1 and 1.7 too low (MgO), and seven faces' affinities 0.3 and 0.4 eV off on average, and up to 0.9 and 1.2; the surface energy is untested."}, "notes": ["The band edges are the crystal's own, and leave out the face's states in the gap.", "The cut breaks 8.8 Ba–Bi (3.74 Å), 4.4 Ba–F (2.67 Å) and 4.4 Mg–Bi (2.94 Å) bonds per nm², besides 4.4 Mg–Mg (3.29 Å) contacts, for the two new faces together.", "The slab is bare and stoichiometric. A learned potential (PET-OMat) chose its cut and starting positions, from which r²SCAN+rVV10 relaxed it, with its middle held. A reconstruction may have been missed.", "The remaining notes are on the crystal's structure and ground state.", "Without spin–orbit coupling, the gap in r²SCAN+rVV10 of a compound of Pb, Bi or Po can be far wider than the real one, as it is in PbTe and Bi₂Te₃.", "With spin–orbit coupling a gap in r²SCAN+rVV10 is usually too narrow, so it needn't be nearer the real one than the gap without."], "caution": "Some of these results are doubtful; see the notes after them.", "structure": {"origin_choice": 2, "cell": {"a": 4.656, "c": 9.748}, "sites": [["Ba", "2c", 0.25, 0.25, 0.3655], ["Mg", "2a", 0.75, 0.25, 0], ["Bi", "2c", 0.25, 0.25, 0.8156], ["F", "2b", 0.75, 0.25, 0.5]], "relaxed_in": "r²SCAN+rVV10", "starting_structure": "a calculated one, made by putting other elements into a structure from the Materials Project or the Crystallography Open Database and relaxing it with the learned potential PET-OMat", "slab": {"atoms": 40, "thickness_A": 23.3, "surface_cell": {"a": 4.66, "b": 9.75, "gamma": 90.0}}}, "values": {"surface_energy_J_per_m2": 0.74, "ionisation_energy_eV": 3.63, "electron_affinity_eV": 2.28, "ionisation_energy_hse06_eV": 3.7, "electron_affinity_hse06_eV": 2.2, "gap_at_face_eV": 1.13, "filled_surface_states_above_valence_top_eV": 0.22, "tensile_surface_stress_averaged_over_directions_N_per_m": -0.2, "outer_atoms_move_out_from_slab_middle_A": {"Ba": -0.22, "Mg": -0.09, "Bi": 0.14, "F": -0.28}}, "ground_state": {"method": "r²SCAN+rVV10", "program": "dft", "energy_above_hull_meV_per_atom": 0, "magnetic_order": "none"}, "notes_on_the_results": {"notes": ["Those differ slightly, which adds to the error of any difference between the runs, and can by itself fail a check.", "The values leave out spin–orbit coupling, which takes the crystal's gap from 1.35 to 0.79 eV, and can move both band edges."]}, "run_times": {"this_property": ["The learned potential PET-OMat, first guess at the structure, which DFT may not use (8 atoms): 7 s on 4 vCPUs (AMD EPYC).", "The learned potential PET-OMat, screening and relaxations of candidate slabs, 4 runs (at most 128 atoms): from 25 s (1 face) to 3.3 min (12 faces) on 16 vCPUs (AMD EPYC), summing to 5.2 min.", "r²SCAN+rVV10 relaxation in a fixed cell, 8 runs (8 k-points, cell with vacuum): from 18 s (24 atoms, 5 steps) to 49 s (40 atoms, 6 steps) on 16 vCPUs (AMD EPYC), summing to 4.2 min.", "r²SCAN+rVV10 single point, 9 runs: from 13 s (24 atoms, 10 k-points, cell with vacuum) to 30 s (48 atoms, 10 k-points, cell with vacuum) on 16 vCPUs (AMD EPYC), summing to 2.9 min.", "r²SCAN+rVV10 single point, 8 runs: from 8 s (8 atoms, 90 k-points) to 33 s (24 atoms, 6 k-points, cell with vacuum) on 4 vCPUs (AMD EPYC), summing to 2.5 min.", "r²SCAN+rVV10 single point with band energies, 4 runs (bands at 18 k-points, cell with vacuum): from 32 s (40 atoms, 15 k-points) to 70 s (40 atoms, 10 k-points) on 16 vCPUs (AMD EPYC), summing to 3.3 min.", "r²SCAN+rVV10 single point with band energies, 2 runs (8 atoms, bands at 1 k-point): 7 s (75 k-points) and 8 s (64 k-points) on 4 vCPUs (AMD EPYC).", "HSE06 single point (8 atoms, 64 k-points): 16 s on 16 vCPUs (AMD EPYC).", "HSE06 single point, 4 runs (cell with vacuum): from 28 s to 47 s (both of those: 24 atoms, 6 k-points) on 16 vCPUs (AMD EPYC), summing to 2.4 min.", "r²SCAN+rVV10 single point, 2 runs (48 atoms, cell with vacuum): 2.2 min (16 k-points) and 3.8 min (81 k-points) on 16 vCPUs (AMD EPYC).", "Together these used 6.7 vCPU-hours.", "These runs were for 5 cuts of its faces together."]}}